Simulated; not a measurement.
{"formula": "V2Pd2Pt", "space_group": "Cmmm", "property": "magnetic ground state among collinear orders", "method": {"name": "r²SCAN", "program": "dft", "known_error": "On metals of V to Ni other than oxides and halides in our tests, it told rightly whether a magnet has a net moment or is an antiferromagnet in 82 of 96, made strong magnets' net moments 14% too large on average, and gave moments to 13 of 22 that have no magnetic order. Its competing phases and elements may have used any of our builds. Put on one zero, their energies agreed within 0.13 meV per atom in nine of ten, but about one magnetic run in fifty ended in another state."}, "notes": ["The moments are spins alone, and a site's is that within a sphere whose radius is about 0.4 of its atom's shortest bond.", "The values with spin–orbit coupling rest on a further run, with no atom moved and the spins started along c. All the others leave it out.", "Plain r²SCAN's moments in the antiferromagnetic metals that we tested were about right where the measured ones are large, but 1 to 2 μB too high where those are about 2 μB or less. Plain r²SCAN also gives moments, small or large, to many metals that have no magnetic order."], "caution": "Some of these results are doubtful; see the notes after them.", "values": {"magnetic_order": "antiferromagnetic", "kind_of_order_is_decided_in_this_method": true, "net_moment_μB_per_formula_unit": 0.0, "site_moments_μB": {"V": [1.24, -1.24]}, "with_spin_orbit": {"sizes_of_spin_moments_μB": {"V": 1.24}}, "without_it_on_the_same_k_points": {"sizes_of_spin_moments_μB": {"V": 1.26}}, "list_of_orders": [{"order": "the ground state's order (spins opposed in all of the V–V pairs at 2.70 Å and half at 6.22 Å)", "energy_meV_per_magnetic_atom": -58}, {"order": "spins opposed in half of the V–V pairs at 2.70 Å and half at 6.22 Å", "energy_meV_per_magnetic_atom": -33}, {"order": "spins opposed in half of the V–V pairs at 2.70 Å and all at 6.22 Å", "energy_meV_per_magnetic_atom": -30}, {"order": "parallel spins (0.1 μB on V)", "energy_meV_per_magnetic_atom": -0.7}, {"order": "no moments", "energy_meV_per_magnetic_atom": 0}]}, "structure": {"cell": {"a": 2.717, "b": 19.897, "c": 2.719}, "sites": [["V", "4i", 0, 0.097, 0], ["Pd", "4j", 0, 0.3106, 0.5], ["Pt", "2c", 0.5, 0, 0.5]], "relaxed_in": "r²SCAN", "starting_structure": "a calculated one from the Alexandria database"}, "ground_state": {"method": "r²SCAN", "program": "dft", "energy_above_hull_meV_per_atom": 90}, "notes_on_the_results": {"notes": ["By their coarse meshes of k-points, the list's energies can be several meV off.", "Spins are opposed in all of the V–V pairs at 2.72 Å and in none at 3.84 Å. The spins form alternating (111) layers, 1.9 Å apart.", "This is the lowest state found from ten collinear starts. The list's distances and energies, per V, are from rougher runs with fewer k-points, on the structure relaxed from parallel spins. With the two compared states relaxed and with the full k-points, this state lies 65 meV per V below the state without moments."]}}